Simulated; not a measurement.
{"formula": "ErAl3", "space_group": "Pm-3m", "property": "plasma frequency and Fermi velocity", "method": {"name": "r²SCAN", "program": "Our DFT code and BoltzTraP2 26.3.1", "known_error": "In our tests on 28 metals, its plasma frequencies missed the measured ones by 13% in the median and were mostly too high, most of all in the magnets Fe and FeSn, at 1.7 and 2.6 times the measured."}, "notes": ["BoltzTraP2 interpolated the bands from 110 irreducible k-points. The sums over the Fermi surface are at 300 K, without spin–orbit coupling. The plasma frequency is Drude's, unscreened. All electrons are taken to have one mean free path λ, which isn't calculated. Correlations that make electrons heavier are left out.", "The remaining notes are on the crystal's structure and ground state.", "Er is calculated as trivalent, with its 4f electrons held in the core, so their moment and levels are left out. Its PAW file is pslibrary's, regenerated with an added f projector that was set by agreement with VASP."], "structure": {"cell": {"a": 4.207}, "sites": [["Er", "1a", 0, 0, 0], ["Al", "3c", 0, 0.5, 0.5]], "relaxed_in": "r²SCAN", "starting_structure": "a calculated one from the Materials Project"}, "values": {"plasma_frequency_eV": 6.22, "rms_fermi_velocity_1e5_m_per_s": 10.2, "resistivity_times_mean_free_path_1e-16_ohm_m2": 13.8}, "ground_state": {"method": "r²SCAN", "program": "our DFT code", "energy_above_hull_meV_per_atom": 0, "magnetic_order_without_4f_moments": "none"}, "run_times": {"this_property": ["Our DFT code, r²SCAN single point with band energies, 3 runs (4 atoms, 686 k-points): from 6 s (bands at 56 k-points) to 6 s (bands at 320 k-points) on 4 vCPUs (AMD EPYC), summing to 18 s.", "BoltzTraP2, band interpolation and Boltzmann transport, 2 runs (4 atoms, 2 bands): 9 s (56 irreducible k-points) and 10 s (110 irreducible k-points) on 4 vCPUs (Intel Xeon).", "Together these used 2.5 vCPU-minutes."]}}